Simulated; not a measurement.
{"material": "amorphous SiO₂/largely crystalline HfO₂ with an oxide layer of 75% Ti and 25% Ta", "family": "dipole layers between amorphous silica and largely crystalline hafnia", "design": {"dopant": "Ti", "codopant": "Ta", "share": 25}, "added_cations_1e14_per_cm2": {"Ta": 1.81, "Ti": 5.44}, "method": "Learned potentials made this structure. NEP89 quenched the two films, and PET-MAD relaxed them, and then, with every mass set to 25 u, melted the middle of the stack at 5000 K, held it at 3200 K for 4.5 ps, cooled it to 1400 K in 9 ps and then to 100 K, and relaxed it. r²SCAN at 500 eV (PAW, Γ point, dipole correction) then relaxed it for up to 12 steps, towards 0.12 eV/Å. Atoms tagged 0 stayed where the potentials put them, and those tagged 2 moved as one body. The undoped stacks' and crystalline oxides' values were calculated beforehand in the DFT code, with the same PAW files. A threshold shift is the vacuum step of a blank, which is the same stack with a layer of HfO₂, less this stack's.", "check_against_measurements": "This method missed its check: for six elements, differences between mean shifts were 0.32 V off, where 0.25 was allowed and predicting no change gives 0.44. That supports a large change's direction, and not its size. The other quantities are unchecked. Measured with Ti alone, in other stacks: about +0.25 V for 1 nm of its oxide (Maeng et al., Applied Physics Letters 96, 082905, 2010).", "limits": "There is no silicon channel, gate metal or fixed charge, and the layer was put at the interface by hand. The potentials have no explicit long-range electrostatics. PET-MAD's energies favour large dipoles more than r²SCAN's do, so it probably exaggerates differences between layers. The slab's free faces can set its gap. The melt's height is fixed by an assumed volume for each oxide, which the added thickness mostly repeats.", "note": "This is one small glass. Its step scatters from glass to glass by 0.6 to 1.2 V, depending on the layer, so only the mean of many is a prediction. A state's shares are as the DFT code divides it among the atoms, and another division would give other shares.", "zero_of_the_shifts": "The blank only adds HfO₂ to HfO₂, which should shift nothing, yet its vacuum step lies 0.26 ± 0.05 V from that of the stack with no layer, for an unknown cause. So the zero of these shifts is unsure by about that much, and those from the blank were mostly more negative than the measured ones.", "threshold_shift_of_all_cells_V": {"mean": -0.002, "standard_error": 0.066, "cells": 128, "mean_from_the_stack_with_no_layer": 0.263}, "r2SCAN": {"vacuum_step_hafnia_less_silica_eV": -0.57, "slab_gap_eV": 3.084, "highest_filled_state_shares": {"O": 0.95, "Si": 0.0, "Hf": 0.04, "Ti": 0.01, "Ta": 0.0}, "lowest_empty_state_shares": {"O": 0.24, "Si": 0.01, "Hf": 0.01, "Ti": 0.73, "Ta": 0.0}, "threshold_shift_V": -0.848, "largest_force_left_eV_per_angstrom": 0.043, "dopants": {"Ta": {"effective_coordination_number": 5.43, "oxygen_bond_angstrom": 1.956, "share_of_its_oxygens_on_Si": 0.27, "share_of_its_oxygens_on_Hf": 0.64}, "Ti": {"effective_coordination_number": 4.14, "oxygen_bond_angstrom": 1.844, "share_of_its_oxygens_on_Si": 0.4, "share_of_its_oxygens_on_Hf": 0.4}}, "Si_O_Si_bridges": 40, "oxygens_on_one_Si": 16, "O_O_bonds": 0}, "structure_from_the_learned_potentials": {"cell_angstrom": [10.5, 10.5, 29.0], "elements": "O O O O O O Si O O O O O Si Si O O Si O O Si O O Si Si O O O Si O Si Si O O O O O Si O O O Si O O Si Si Si O Si Si Si Si Si O O Si Si O O O O O Si O O Si O O O O O O O Hf O Hf Hf O Hf Hf Hf O Hf O O O O O O O Hf Hf O Hf Hf O O O O Hf O O O Hf O O O O Hf O O O O O Hf O O O Hf Hf Hf O Hf O O O Hf Hf O O O O O O O O O O Hf Hf O O O Hf O Ti O O O Ta O O O Ti Ti O O O Ti O O O Ta Ti Ti O O O O O", "tags": "1101110100001111010000111111010101100110101000101111100111111001100000012111212122221221212121112122112121121112211121111222212211221222212111221111111111111111111111111", "positions_angstrom": [[2.014, 5.421, 10.363], [5.113, 10.206, 12.821], [5.738, 10.232, 6.268], [3.265, 8.667, 14.933], [2.018, 4.032, 12.648], [4.276, 0.893, 10.68], [6.43, 6.566, 7.496], [1.534, 6.973, 20.224], [1.25, 0.537, 7.381], [0.655, 1.933, 5.261], [3.642, 8.702, 6.706], [6.142, 5.999, 9.018], [6.051, 7.386, 14.772], [3.071, 6.693, 10.288], [10.087, 1.199, 9.013], [6.083, 2.046, 12.162], [0.728, 7.141, 7.897], [2.288, 1.998, 9.351], [9.621, 7.134, 5.35], [8.644, 1.46, 8.235], [10.139, 5.967, 7.654], [3.02, 0.403, 5.588], [3.878, 10.406, 19.542], [7.38, 2.462, 13.046], [8.378, 4.908, 10.108], [10.304, 9.204, 10.806], [3.341, 5.222, 15.2], [10.468, 6.662, 13.334], [0.461, 9.756, 5.155], [5.229, 5.866, 12.435], [0.999, 1.764, 8.418], [6.93, 6.082, 14.832], [2.16, 6.698, 7.245], [1.108, 7.553, 9.389], [4.236, 6.199, 11.241], [4.944, 6.432, 6.782], [1.363, 0.512, 5.764], [8.11, 2.533, 9.353], [6.681, 5.901, 11.737], [7.773, 0.113, 8.009], [3.24, 0.687, 9.497], [8.379, 9.39, 5.839], [8.49, 2.914, 11.978], [7.14, 9.61, 6.896], [4.124, 10.233, 6.645], [3.674, 7.267, 7.417], [3.591, 1.937, 13.059], [10.28, 2.947, 6.245], [8.934, 8.505, 11.387], [7.312, 6.096, 10.253], [1.301, 8.832, 10.384], [8.913, 3.433, 10.489], [10.446, 5.499, 12.208], [0.056, 8.493, 7.302], [9.87, 8.713, 5.849], [4.692, 1.184, 12.213], [1.542, 7.006, 13.544], [8.745, 9.11, 16.901], [0.788, 8.722, 15.653], [8.185, 7.495, 10.328], [7.875, 9.647, 11.831], [9.252, 5.818, 6.298], [8.962, 2.128, 6.783], [2.486, 7.979, 11.219], [1.063, 4.579, 11.441], [9.746, 4.379, 5.654], [3.961, 7.389, 9.012], [6.796, 8.162, 7.559], [7.65, 5.815, 6.704], [4.055, 0.388, 8.139], [0.745, 3.134, 7.561], [2.139, 10.032, 9.791], [5.158, 6.623, 22.314], [8.559, 1.576, 20.066], [6.606, 1.95, 19.295], [8.375, 4.885, 15.484], [5.158, 2.739, 23.788], [6.812, 8.285, 19.736], [3.408, 4.035, 23.418], [0.391, 9.047, 19.984], [1.658, 2.74, 23.79], [6.909, 9.286, 23.415], [10.408, 0.256, 22.029], [6.908, 2.785, 21.833], [0.027, 7.883, 18.482], [5.161, 7.991, 23.786], [5.158, 10.431, 23.84], [10.478, 0.253, 18.877], [3.406, 2.784, 21.833], [10.025, 7.572, 16.554], [3.408, 9.285, 23.415], [9.838, 3.613, 15.026], [6.906, 4.035, 23.418], [10.409, 2.473, 19.521], [0.224, 0.834, 15.08], [1.195, 4.283, 19.752], [3.408, 0.257, 22.026], [4.763, 1.253, 20.126], [8.656, 6.621, 22.316], [10.412, 8.036, 21.829], [9.004, 5.87, 17.271], [1.772, 1.857, 20.223], [10.408, 9.283, 23.417], [3.052, 2.86, 17.984], [3.409, 5.508, 22.029], [0.234, 2.572, 17.57], [6.212, 3.86, 19.447], [1.658, 6.621, 22.313], [8.772, 9.174, 19.889], [7.049, 8.593, 14.303], [7.272, 3.973, 16.878], [8.659, 7.99, 23.787], [8.658, 10.432, 23.845], [7.471, 5.201, 18.687], [6.779, 7.022, 18.28], [2.913, 0.39, 15.825], [10.409, 2.783, 21.836], [6.655, 2.137, 15.958], [10.47, 5.8, 19.112], [2.999, 3.543, 19.791], [1.875, 9.67, 13.053], [5.159, 1.372, 22.315], [3.409, 8.034, 21.831], [1.658, 5.181, 23.841], [5.158, 5.181, 23.842], [2.974, 6.127, 16.948], [1.658, 1.371, 22.317], [8.66, 2.74, 23.79], [5.503, 2.061, 17.597], [3.444, 5.463, 18.765], [8.654, 5.181, 23.844], [6.907, 5.507, 22.028], [1.054, 6.012, 17.232], [6.912, 8.036, 21.83], [1.658, 7.99, 23.784], [6.911, 0.259, 22.028], [1.659, 10.431, 23.843], [3.504, 7.49, 19.682], [10.407, 4.035, 23.42], [4.844, 9.128, 19.849], [6.827, 10.214, 18.866], [8.647, 6.472, 20.115], [8.66, 1.373, 22.319], [10.406, 5.508, 22.03], [6.866, 10.015, 13.307], [7.243, 3.466, 14.301], [5.25, 6.751, 20.304], [7.575, 1.104, 14.022], [3.35, 3.663, 14.048], [4.759, 2.744, 15.324], [0.069, 3.559, 10.583], [3.335, 7.95, 17.707], [3.786, 1.848, 16.723], [0.454, 2.494, 15.82], [2.42, 9.624, 19.842], [4.974, 7.152, 13.465], [8.001, 1.474, 17.43], [4.32, 9.478, 16.379], [5.572, 0.121, 15.817], [9.491, 7.797, 12.724], [3.894, 0.151, 17.939], [8.666, 10.365, 18.262], [2.878, 8.198, 13.285], [1.545, 10.123, 14.86], [2.233, 2.832, 15.429], [9.798, 6.381, 14.791], [4.842, 4.474, 13.086], [5.267, 7.823, 16.082], [9.221, 4.159, 19.239]]}, "structure_after_r2SCAN": {"cell_angstrom": [10.5, 10.5, 29.0], "elements": "O O O O O O Si O O O O O Si Si O O Si O O Si O O Si Si O O O Si O Si Si O O O O O Si O O O Si O O Si Si Si O Si Si Si Si Si O O Si Si O O O O O Si O O Si O O O O O O O Hf O Hf Hf O Hf Hf Hf O Hf O O O O O O O Hf Hf O Hf Hf O O O O Hf O O O Hf O O O O Hf O O O O O Hf O O O Hf Hf Hf O Hf O O O Hf Hf O O O O O O O O O O Hf Hf O O O Hf O Ti O O O Ta O O O Ti Ti O O O Ti O O O Ta Ti Ti O O O O O", "tags": "1101110100001111010000111111010101100110101000101111100111111001100000012111212122221221212121112122112121121112211121111222212211221222212111221111111111111111111111111", "positions_angstrom": [[1.95, 5.402, 10.295], [5.091, 10.18, 12.755], [5.738, 10.232, 6.268], [3.115, 8.576, 14.912], [1.96, 4.013, 12.572], [4.301, 0.915, 10.634], [6.43, 6.566, 7.496], [1.218, 6.735, 20.161], [1.25, 0.537, 7.381], [0.655, 1.933, 5.261], [3.642, 8.702, 6.706], [6.142, 5.999, 9.018], [5.964, 7.414, 14.678], [3.045, 6.648, 10.252], [10.088, 1.193, 8.998], [6.072, 2.005, 12.126], [0.728, 7.141, 7.897], [2.282, 1.987, 9.348], [9.621, 7.134, 5.35], [8.644, 1.46, 8.235], [10.139, 5.967, 7.654], [3.02, 0.403, 5.588], [3.561, 10.202, 19.462], [7.344, 2.418, 13.038], [8.321, 4.878, 10.12], [10.311, 9.188, 10.76], [3.24, 5.193, 15.126], [10.343, 6.602, 13.284], [0.461, 9.756, 5.155], [5.169, 5.837, 12.405], [0.999, 1.764, 8.418], [6.77, 6.062, 14.767], [2.16, 6.698, 7.245], [1.135, 7.562, 9.376], [4.196, 6.071, 11.17], [4.944, 6.432, 6.782], [1.363, 0.512, 5.764], [8.088, 2.51, 9.352], [6.637, 5.952, 11.739], [7.773, 0.113, 8.009], [3.24, 0.682, 9.493], [8.379, 9.39, 5.839], [8.466, 2.895, 11.989], [7.14, 9.61, 6.896], [4.124, 10.233, 6.645], [3.674, 7.267, 7.417], [3.553, 1.904, 13.013], [10.28, 2.947, 6.245], [8.931, 8.502, 11.316], [7.291, 6.093, 10.258], [1.325, 8.818, 10.41], [8.875, 3.412, 10.495], [10.362, 5.468, 12.128], [0.056, 8.493, 7.302], [9.87, 8.713, 5.849], [4.671, 1.164, 12.179], [1.418, 6.913, 13.526], [8.495, 8.957, 16.798], [0.562, 8.677, 15.571], [8.194, 7.47, 10.273], [7.878, 9.675, 11.681], [9.252, 5.818, 6.298], [8.962, 2.128, 6.783], [2.494, 7.918, 11.214], [1.007, 4.565, 11.379], [9.746, 4.379, 5.654], [3.961, 7.389, 9.012], [6.796, 8.162, 7.559], [7.65, 5.815, 6.704], [4.055, 0.388, 8.139], [0.745, 3.134, 7.561], [2.173, 10.011, 9.814], [4.831, 6.364, 22.249], [8.25, 1.36, 20.017], [6.309, 1.764, 19.295], [8.175, 4.824, 15.45], [4.83, 2.48, 23.722], [6.479, 8.099, 19.679], [3.08, 3.776, 23.352], [0.058, 8.846, 19.94], [1.331, 2.481, 23.725], [6.582, 9.027, 23.35], [10.081, -0.003, 21.964], [6.58, 2.526, 21.768], [-0.22, 7.711, 18.412], [4.833, 7.732, 23.72], [4.83, 10.172, 23.774], [10.151, 0.05, 18.834], [3.079, 2.525, 21.767], [9.836, 7.478, 16.477], [3.081, 9.027, 23.35], [9.653, 3.563, 15.0], [6.578, 3.776, 23.352], [10.106, 2.25, 19.401], [0.068, 0.814, 14.811], [0.873, 4.046, 19.669], [3.081, -0.002, 21.96], [4.441, 1.043, 20.066], [8.329, 6.362, 22.25], [10.084, 7.777, 21.764], [8.756, 5.792, 17.208], [1.457, 1.622, 20.139], [10.081, 9.024, 23.351], [2.804, 2.689, 17.927], [3.082, 5.249, 21.963], [0.035, 2.318, 17.454], [5.971, 3.682, 19.416], [1.33, 6.362, 22.248], [8.45, 8.956, 19.806], [6.998, 8.559, 14.136], [7.023, 3.889, 16.819], [8.331, 7.731, 23.721], [8.33, 10.173, 23.779], [7.188, 5.028, 18.633], [6.483, 6.853, 18.223], [2.679, 0.333, 15.726], [10.082, 2.524, 21.77], [6.455, 2.06, 15.94], [10.187, 5.593, 19.007], [2.677, 3.314, 19.756], [1.79, 9.574, 12.966], [4.832, 1.113, 22.249], [3.082, 7.776, 21.765], [1.33, 4.922, 23.775], [4.83, 4.922, 23.777], [2.721, 5.844, 16.939], [1.331, 1.112, 22.252], [8.332, 2.482, 23.725], [5.276, 1.948, 17.566], [3.133, 5.222, 18.784], [8.327, 4.922, 23.778], [6.579, 5.248, 21.962], [0.798, 5.825, 17.146], [6.584, 7.777, 21.764], [1.33, 7.731, 23.719], [6.583, 0.0, 21.962], [1.332, 10.172, 23.777], [3.189, 7.268, 19.62], [10.08, 3.776, 23.354], [4.524, 8.926, 19.788], [6.505, 10.029, 18.777], [8.375, 6.229, 20.051], [8.333, 1.114, 22.253], [10.078, 5.249, 21.964], [6.861, 10.002, 13.157], [7.085, 3.405, 14.276], [4.935, 6.541, 20.239], [7.537, 1.046, 13.985], [3.266, 3.63, 13.996], [4.579, 2.725, 15.312], [0.028, 3.525, 10.533], [3.142, 7.647, 17.613], [3.579, 1.741, 16.642], [0.286, 2.406, 15.705], [2.11, 9.402, 19.744], [4.855, 7.15, 13.398], [7.759, 1.325, 17.394], [4.151, 9.419, 16.306], [5.309, 0.16, 15.748], [9.439, 7.793, 12.67], [3.626, -0.02, 17.866], [8.345, 10.17, 18.191], [2.771, 8.079, 13.28], [1.341, 10.056, 14.738], [2.058, 2.832, 15.337], [9.62, 6.291, 14.704], [4.79, 4.45, 13.073], [5.259, 7.945, 15.995], [8.944, 3.941, 19.06]]}, "run_times": ["melt and quench of 2 cells with the learned potential PET-MAD, 64 runs (169 atoms): 2,321 to 8,262 s each on 4 vCPUs (AMD EPYC, Intel Xeon).", "r²SCAN relaxation, 128 runs (169 atoms): 108 to 1,834 s each on 16 vCPUs (AMD EPYC, Intel Xeon).", "HSE06 single point, 4 runs (169 atoms): 456 to 996 s each on 16 vCPUs (AMD EPYC, Intel Xeon)."]}